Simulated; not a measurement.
{"formula": "Ba2La2CoW2O12", "space_group": "R-3m", "property": "magnetocrystalline anisotropy and orbital moments", "method": {"name": "r²SCAN with spin–orbit coupling, by second variation with a local stand-in for r²SCAN's exchange–correlation kernel in the spins' response", "program": "dft", "known_error": "On insulators with first-row d³ or high-spin d⁵ ions in our tests, it missed the measured anisotropy by up to 0.35 meV per magnetic atom."}, "notes": ["These values belong to the calculated collinear order, which may well not be the real one, and another order would have others.", "The finest k-mesh has 1,568 points, with 143 empty bands and a smearing of 0.1 eV.", "An element's sites are numbered as they come in the structure.", "The remaining notes are on the crystal's structure and ground state.", "In our tests on oxides, the gap in r²SCAN with a U missed measured ones by 0.5 eV on average, and was about as often too wide as too narrow.", "r²SCAN+U can choose the wrong magnetic order, or give one to a crystal that really has none."], "caution": "Some of these results are doubtful; see the notes after them.", "values": {"anisotropy_constant_MJ_per_m3": null}, "structure": {"cell": {"a": 5.669, "c": 27.461}, "sites": [["Ba", "6c", 0, 0, 0.1334], ["La", "6c", 0, 0, 0.294], ["Co", "3a", 0, 0, 0], ["W", "6c", 0, 0, 0.4191], ["O", "18h", 0.1543, 0.8457, 0.6281], ["O", "18h", 0.1677, 0.8323, 0.2157]], "relaxed_in": "r²SCAN+U (U = 2.3 eV on Co and 3 eV on W)", "starting_structure": "a calculated one from the Open Quantum Materials Database"}, "ground_state": {"method": "r²SCAN+U", "program": "dft", "energy_above_hull_meV_per_atom": 25, "magnetic_order": "ferromagnetic", "kind_of_order_is_decided_in_this_method": false}, "notes_on_the_results": {"notes": ["None of the figures below is given as a value, since r²SCAN loses the gap that the crystal has in its ground state.", "Spin–orbit coupling is added to the collinear state by second variation. In r²SCAN the spin moments within atomic spheres are Co 2.58, O1 0.06 μB. This calculation leaves out the U, so its moments and gap differ from the ground state's. The net spin moment gives μ₀M = 0.14 T.", "The easy axis comes out as c. Spins at right angles to it, along a, cost 3.29 meV per magnetic atom more, so K = 2.07 MJ/m³, to within about 0.13 from the k-points and their smearing.", "Orbital moments within atomic spheres, in second variation, with the spins along c and then along a, and positive where parallel to the atom's spin: Co 0.285 and 0.108 μB.", "The remaining notes are on the crystal's structure and ground state.", "The magnetic order is undecided, since the lowest states are too close to rank with confidence."]}, "run_times": {"this_property": ["r²SCAN single point with force-theorem magnetic anisotropy (19 atoms, 32 k-points, spin-polarised): 52 s on 4 vCPUs (AMD EPYC).", "r²SCAN single point with force-theorem magnetic anisotropy, 2 runs (19 atoms, 196 k-points, spin-polarised): 53 s and 2.1 min (1,568-point k-mesh for the non-self-consistent bands) on 16 vCPUs (AMD EPYC).", "pymatgen, Ewald sums of magnetic dipoles: 1 s on 4 vCPUs (Intel Xeon).", "Together these used 51 vCPU-minutes."]}}